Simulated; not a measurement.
{"material": "amorphous Hf₆₆Sc₂₀Zr₁₄ oxide", "family": "amorphous high-κ oxides", "design": {"base": "Hf", "second": "Sc", "second_percent": 20, "third": "Zr", "third_percent": 14, "fourth": null, "fourth_percent": 0, "nitrogen": 0}, "nominal_atomic_percent": {"Hf": 22.76, "O": 65.52, "Sc": 6.9, "Zr": 4.83}, "method": "One cell of this glass, which learned potentials quenched from the melt and DFT then relaxed. One cell's values scatter about the glass's. Springs kept the hot anions from pairing. So fast a quench leaves more disorder than a real glass has, and the composition may really crystallise or unmix. VASP then calculated the cells in r²SCAN+rVV10 at one k-point, without spin. A cell counts as relaxed if no force is over 0.15 eV/Å. A learned potential proposes how the ions follow a strain or a field, and directions in which it slides are pinned. That can leave one cell's modulus a fifth too high. The moduli are Voigt's averages, an upper bound. Neighbours are counted within 1.32 times the cation's usual distance to its three nearest anions, and their means are over the cations. The mean bond length averages each kind of bond's median. The formation energy is from the elements' crystals and molecules, whose runs had their own cutoff and k-meshes, with no correction. The electrons' responses are plain r²SCAN's. The spectrum is of independent electrons on a finer mesh, with the empty bands raised by HSE06's shift. Tauc's line is fitted where α is 30,000 to 200,000 per cm, and no gap is given where it ends well below the cells' lowest transitions. The index is at 633 nm, from ε∞ in a finite field, with that spectrum's dispersion.", "check_against_measurements": {"summary": "Against measurements on dense films and bulk glasses of oxides and oxynitrides, this method's mean error, and its root-mean-square error in a change, were: density 1% low and 5% (45 cases); Young's modulus 18% low and 21% (29 cases); index 1% high and 3% (34 cases); dielectric constant κ 3% low and 37% (76 cases); Tauc gap 13% low and 23% (31 cases, and 1 with no value). Over amorphous materials of all sorts, they were 1% high and 2% for 50 bond lengths, and 1% high and 13% for 53 coordination numbers. No formation energy or thermal conductivity was compared.", "properties": {"density": {"bar": "met", "least_change_taken_as_resolved": "12%"}, "Young's modulus": {"bar": "missed, with an error in a change of 21% (23% among films), against a bar of 11% and 64% for predicting no change", "least_change_taken_as_resolved": "26%"}, "refractive index": {"bar": "missed, with an error in a change of 4.1% among films, against a bar of 3.5% and 19% for predicting no change", "least_change_taken_as_resolved": "7%"}, "dielectric constant κ": {"bar": "missed, with an error in a change of 37% (45% among films), against a bar of 15% and 90% for predicting no change", "least_change_taken_as_resolved": "57%"}, "Tauc gap": {"bar": "missed, with an error in a change of 23%, against a bar of 9% and 39% for predicting no change", "least_change_taken_as_resolved": "26%"}, "mean bond length": {"bar": "missed, with an error in a change of 2.7% among films, against a bar of 2% and 22% for predicting no change", "least_change_taken_as_resolved": "4%"}, "mean coordination number": {"bar": "missed, with an error in a change of 13% (15% among films), against a bar of 10% and 69% for predicting no change", "least_change_taken_as_resolved": "17%"}}}, "atoms_in_the_cell": {"Hf": 23, "O": 68, "Sc": 8, "Zr": 5}, "density_g_per_cm3": 7.811, "youngs_modulus_gpa": 142.887, "mean_coordination": 6.306, "mean_bond_length_angstrom": 2.109, "formation_energy_ev_per_atom": -3.735, "static_dielectric_constant": 20.88, "refractive_index": 2.111, "tauc_gap_ev": 5.445, "bulk_modulus_gpa": 124.746, "shear_modulus_gpa": 54.574, "electronic_dielectric_constant": 4.319, "hse06_gap_between_levels_at_gamma_ev": 5.243, "failures": [], "structure_from_the_learned_potential": {"cubic_cell_side_angstrom": 10.875, "positions_angstrom": {"Hf": [[9.792, 4.944, 6.785], [1.014, 2.746, 1.876], [1.191, 7.823, 4.771], [8.508, 9.514, 0.196], [8.604, 1.963, 7.995], [1.698, 4.456, 4.975], [3.696, 7.139, 2.777], [9.349, 4.961, 3.672], [3.525, 6.375, 10.209], [4.847, 5.61, 7.163], [4.439, 8.805, 6.148], [10.358, 9.596, 7.518], [7.221, 7.377, 4.749], [8.543, 1.4, 2.838], [0.261, 0.683, 4.755], [6.52, 6.294, 1.72], [0.725, 6.49, 1.828], [6.511, 1.383, 10.812], [0.245, 0.908, 10.217], [4.873, 0.701, 7.48], [5.233, 9.082, 0.336], [7.137, 4.659, 9.459], [6.77, 2.914, 5.232]], "O": [[6.175, 10.737, 1.246], [2.119, 6.03, 3.652], [0.063, 4.588, 2.396], [0.069, 9.507, 4.482], [4.804, 7.12, 0.868], [8.614, 3.195, 6.467], [8.609, 5.905, 5.469], [7.377, 5.089, 0.409], [10.863, 2.899, 0.15], [3.506, 10.048, 7.542], [9.124, 8.606, 9.19], [7.062, 6.433, 8.602], [0.746, 6.121, 5.837], [4.519, 8.112, 9.522], [1.695, 8.343, 2.487], [9.013, 10.475, 1.954], [6.035, 9.19, 4.796], [6.795, 9.736, 9.846], [2.574, 6.23, 1.109], [9.122, 0.423, 10.24], [8.266, 8.931, 4.091], [5.595, 6.972, 3.575], [8.05, 3.406, 3.7], [10.64, 6.203, 8.33], [6.073, 9.81, 7.241], [0.597, 9.901, 9.254], [7.133, 8.146, 1.005], [4.88, 5.058, 2.213], [8.738, 0.05, 7.416], [3.156, 4.88, 6.305], [3.524, 2.015, 6.864], [0.879, 8.37, 6.807], [9.057, 4.301, 8.743], [2.475, 3.295, 3.356], [7.999, 6.328, 3.039], [2.303, 4.836, 9.391], [2.033, 1.737, 9.351], [3.208, 8.153, 4.694], [7.787, 2.142, 1.208], [10.139, 8.214, 0.892], [4.411, 0.018, 5.283], [10.501, 6.974, 3.517], [8.431, 8.591, 6.606], [0.765, 4.048, 7.436], [4.862, 1.225, 9.368], [6.665, 1.402, 6.607], [5.903, 7.246, 6.426], [2.747, 3.171, 0.825], [4.053, 1.042, 2.655], [1.471, 2.317, 5.392], [7.161, 2.571, 9.226], [4.906, 4.928, 9.167], [5.235, 2.811, 0.429], [1.91, 7.461, 9.539], [10.52, 1.892, 3.116], [1.982, 0.283, 3.808], [6.137, 4.361, 6.41], [10.536, 4.122, 5.026], [3.519, 7.224, 7.327], [4.3, 9.118, 2.328], [0.497, 0.318, 6.747], [3.338, 9.972, 0.081], [6.879, 0.917, 3.975], [1.152, 0.74, 1.137], [10.512, 2.092, 8.597], [4.968, 2.905, 4.274], [9.132, 0.623, 4.825], [0.007, 5.796, 0.033]], "Sc": [[5.44, 10.552, 3.261], [1.444, 2.054, 7.434], [9.806, 8.876, 2.946], [1.726, 6.271, 7.585], [10.744, 7.522, 9.884], [2.544, 10.296, 1.993], [3.602, 2.885, 9.912], [2.734, 9.297, 9.187]], "Zr": [[0.215, 4.276, 9.53], [4.313, 3.2, 2.213], [7.603, 10.416, 5.64], [7.198, 8.383, 8.228], [3.343, 1.595, 4.696]]}}, "structure_relaxed_by_dft": {"cubic_cell_side_angstrom": 10.85, "positions_angstrom": {"Hf": [[9.76, 4.935, 6.766], [1.025, 2.741, 1.87], [1.188, 7.803, 4.765], [8.483, 9.49, 0.198], [8.573, 1.951, 7.979], [1.684, 4.447, 4.964], [3.698, 7.111, 2.782], [9.341, 4.972, 3.643], [3.529, 6.364, 10.182], [4.841, 5.597, 7.156], [4.422, 8.784, 6.141], [10.327, 9.561, 7.491], [7.222, 7.369, 4.749], [8.529, 1.411, 2.832], [0.267, 0.687, 4.747], [6.506, 6.292, 1.718], [0.732, 6.486, 1.812], [6.536, 1.355, 10.775], [0.216, 0.915, 10.199], [4.871, 0.696, 7.461], [5.211, 9.073, 0.326], [7.1, 4.628, 9.451], [6.785, 2.904, 5.217]], "O": [[6.177, 10.708, 1.257], [2.107, 6.024, 3.648], [0.079, 4.58, 2.383], [0.056, 9.486, 4.49], [4.801, 7.117, 0.858], [8.597, 3.181, 6.445], [8.578, 5.892, 5.453], [7.368, 5.08, 0.419], [10.829, 2.89, 0.155], [3.491, 10.031, 7.52], [9.084, 8.592, 9.162], [7.036, 6.398, 8.577], [0.736, 6.105, 5.832], [4.542, 8.092, 9.474], [1.67, 8.337, 2.497], [9.014, 10.462, 1.939], [6.022, 9.162, 4.795], [6.77, 9.735, 9.827], [2.58, 6.227, 1.107], [9.035, 0.458, 10.199], [8.244, 8.935, 4.067], [5.587, 6.945, 3.575], [8.047, 3.404, 3.683], [10.596, 6.192, 8.31], [6.051, 9.791, 7.227], [0.568, 9.876, 9.251], [7.12, 8.141, 0.997], [4.863, 5.059, 2.189], [8.728, 0.041, 7.391], [3.149, 4.873, 6.285], [3.523, 2.022, 6.857], [0.902, 8.353, 6.804], [9.022, 4.269, 8.725], [2.479, 3.287, 3.351], [7.994, 6.35, 3.03], [2.291, 4.842, 9.356], [2.014, 1.722, 9.343], [3.203, 8.128, 4.685], [7.784, 2.157, 1.2], [10.112, 8.193, 0.886], [4.414, 0.018, 5.284], [10.478, 6.954, 3.511], [8.393, 8.555, 6.577], [0.749, 4.035, 7.414], [4.852, 1.178, 9.36], [6.661, 1.403, 6.607], [5.882, 7.233, 6.416], [2.752, 3.16, 0.817], [4.052, 1.033, 2.648], [1.462, 2.32, 5.382], [7.109, 2.562, 9.181], [4.897, 4.905, 9.166], [5.241, 2.79, 0.421], [1.902, 7.447, 9.522], [10.509, 1.883, 3.103], [1.996, 0.272, 3.817], [6.117, 4.346, 6.39], [10.503, 4.123, 5.007], [3.503, 7.201, 7.335], [4.288, 9.093, 2.328], [0.502, 0.31, 6.738], [3.32, 9.929, 0.075], [6.869, 0.919, 3.971], [1.15, 0.739, 1.131], [10.484, 2.081, 8.573], [4.977, 2.896, 4.257], [9.117, 0.636, 4.825], [0.019, 5.786, 0.026]], "Sc": [[5.436, 10.515, 3.256], [1.437, 2.043, 7.417], [9.791, 8.858, 2.93], [1.723, 6.248, 7.58], [10.712, 7.511, 9.85], [2.536, 10.271, 1.997], [3.613, 2.851, 9.888], [2.704, 9.283, 9.153]], "Zr": [[0.201, 4.262, 9.507], [4.32, 3.187, 2.204], [7.589, 10.392, 5.627], [7.152, 8.358, 8.217], [3.352, 1.602, 4.693]]}}, "run_times": ["melt and quench on the learned potential PET-MAD-S 1.6 (with VASP's single points, to correct its pressure), 6 runs (96 to 104 atoms): 5,856 to 10,837 s each on 4 vCPUs (AMD EPYC).", "r²SCAN+rVV10 relaxation in VASP, 6 runs (96 to 104 atoms): 298 to 1,497 s each on 16 vCPUs (AMD EPYC, Intel Xeon).", "r²SCAN response to a field in VASP, 4 runs (99 to 104 atoms): 1,790 to 3,824 s each on 16 vCPUs (AMD EPYC).", "r²SCAN+rVV10 force constants in VASP, 4 runs (99 to 104 atoms): 446 to 1,274 s each on 16 vCPUs (AMD EPYC).", "r²SCAN+rVV10 elastic constants in VASP, 6 runs (96 to 104 atoms): 558 to 1,457 s each on 16 vCPUs (AMD EPYC, Intel Xeon).", "HSE06 levels in VASP, 4 runs (99 to 104 atoms): 185 to 516 s each on 16 vCPUs (AMD EPYC, Intel Xeon).", "r²SCAN optical spectrum in VASP, 4 runs (99 to 104 atoms): 716 to 1,108 s each on 16 vCPUs (AMD EPYC, Intel Xeon)."]}